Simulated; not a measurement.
{"formula": "BaRhPtGe2", "space_group": "I-4m2", "property": "optical response and colour of a metal", "method": {"name": "r²SCAN", "program": "dft", "known_error": "In our tests on 21 metals, its reflectance near 633 nm missed the measured one by 4 percentage points in the median, but by 19 to 28 in copper, TiN and AuAl₂, and in an earlier test by 38 in VN."}, "notes": ["The spectrum is that of independent particles, without local fields or spin–orbit coupling. The free electrons' damping isn't calculated, but taken as 0.1 eV. The transitions between bands are smeared by 0.1 eV, and their lifetimes, which would smooth peaks and dips, are left out.", "A reflectance is a flat surface's at normal incidence, and the colour is that of its mirror reflection in daylight. They and ε are means over polarisations. The film is free-standing and has that mean ε, and the sunlight is AM1.5G. The sphere is far smaller than the wavelength, and a value for a range is a mean over photon energy. The dip is the lowest clear local minimum from 390 to 750 nm, and its place is only rough.", "The lowest plasmon is taken as the first energy at which ε₁ rises through zero with an ε₂ under 2, or under 5 if that zero is sharp. The strongest peak of energy loss can lie far higher. Over 8 eV ε₁ often grazes zero, so the plasmon can be many eV wide, and another zero could have counted. Its energy hasn't been tested against measurement."], "values": {"unscreened_plasma_energy_of_free_electrons_eV": 3.66, "least_unscreened_plasma_energy_over_polarisations_eV": 3.18, "polarisation_of_plasmon_and_onset": "across c", "lowest_plasmon_eV": 11.68, "interband_onset_eV": null, "reflectance_percent": {"450 nm": 36, "550 nm": 48, "633 nm": 52, "650 nm": 53}, "permittivity_at_633_nm": {"ε1": -0.84, "ε2": 15}, "dip_in_reflectance": {"wavelength_nm": 460, "reflectance_percent": 36}, "interband_ε2": {"0.5 eV": 32, "0.75 eV": 29, "1 eV": 22, "1.25 eV": 19, "1.5 eV": 18, "2 eV": 14, "3 eV": 10, "5 eV": 5.9}, "plasmonic_quality_−ε1/ε2_at_633_nm": 0.06, "colour_CIELAB": {"L*": 75, "a*": -1, "b*": 12, "C*": 12}, "sunlight_absorbed_by_an_opaque_piece_percent": 49, "daylight_through_a_10_nm_film_percent": 33, "width_of_hyperbolic_range_eV": 0.0, "absorption_of_a_small_sphere_in_water_um2_per_um3": {"400 to 700 nm": 20, "700 to 1350 nm": 7.0}, "mean_interband_ε2_from_800_to_2500_nm": 24}, "structure": {"cell": {"a": 4.1, "c": 13.083}, "sites": [["Ba", "2a", 0, 0, 0], ["Rh", "2c", 0, 0.5, 0.25], ["Pt", "2d", 0, 0.5, 0.75], ["Ge", "4e", 0, 0, 0.355]], "relaxed_in": "r²SCAN", "starting_structure": "a calculated one from the Alexandria database"}, "ground_state": {"method": "r²SCAN", "program": "dft", "energy_above_hull_meV_per_atom": 47, "magnetic_order": "none"}, "notes_on_the_results": {"notes": ["The free electrons' plasma energy is 3.66 eV (3.9 across c and 3.2 along c). The plasmon is given for light polarised across c, where the crystal conducts best. That polarisation's ε₁ first rises through zero at 1.06 eV, but with an ε₂ of 21 that is too damped to count as a plasmon. The lowest zero that is sharp, or has little loss, is the plasmon at 11.68 eV.", "Up to 8 eV, the mean ε₂ of the transitions between bands has a local peak of 33 at 0.6 eV. For light polarised across c, the ε₂ of the transitions between bands is already over 1 at 0.3 eV, the lowest energy that is looked at, so no onset is given. A clear window, in which it stays under 1 just above the plasmon, is looked for only where the plasmon lies under 5 eV.", "At 633 nm, by axis, ε is 2.1 + 16i across c and −6.7 + 12i along c. Depending on the polarisation, it reflects 48% across c and 59% along c, a contrast of 12 points by the unrounded values.", "The absorption of a small sphere of it in water has no strong, clear peak between 0.5 and 5 eV, but rises to 68 μm² per μm³ by 5 eV. The sphere's plasmon needs ε₁ near −3.5 and a small ε₂.", "From 3.25 eV to 5.36 eV, ε₁ is negative for one polarisation and positive for another, and that is the widest of several such stretches. But to count as hyperbolic it has to be larger in size than ε₂ in both, and no such range is 0.05 eV wide. Within that stretch it comes nearest at 4.00 eV, where ε is −2.3 + 7.7i across c and 4.6 + 7.5i along c."]}, "run_times": {"this_property": ["r²SCAN single point with independent-particle optics (5 atoms, 576 k-points, 85 bands, k·p interpolation between the k-points): 70 s on 4 vCPUs (AMD EPYC)."]}}